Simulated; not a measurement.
{"formula": "Mg8RuPt2", "space_group": "Immm", "property": "relaxed structure and formation energy", "method": {"name": "r²SCAN", "program": "our DFT code", "known_error": "On alloys and other crystals with few anions or none in our tests, it missed measured formation enthalpies by 0.05 eV per atom and volumes by 1.5% on average. Its competing phases and elements may have used any of our builds. Put on one zero, their energies agreed within 0.13 meV per atom in nine of ten, but about one magnetic run in fifty ended in another state."}, "notes": ["A learned potential took the relaxation's first steps, and DFT finished it. No distortion of lower symmetry was looked for, except any that an order of spins or orbitals brings, so the crystal may be unstable against one.", "The values with spin–orbit coupling rest on a further run, with no atom moved. All the others leave it out. In our tests on six compounds, our DFT code and VASP differed by 0.01 eV per atom on average in the coupling's effect on the formation energy.", "The hull is built from a list of measured and predicted phases of these elements, in the same method. Most of those were relaxed by a learned potential and then loosely by DFT, which in a few left the potential's cell as it was.", "In our tests the cohesive energies of 22 transition metals missed by 0.4 eV per atom on average, and a compound carries its elements' errors in proportion.", "The states at the Fermi level are averaged over about 0.1 eV.", "A label such as Mg1 counts that element's sites, in the structure's order.", "The formation energy is relative to hcp Mg, hcp Ru and fcc Pt.", "Our list of phases has no other structure of this formula, so none was compared."], "values": {"formation_energy_eV_per_atom": -0.424, "energy_above_hull_meV_per_atom": 58, "cohesive_energy_eV_per_atom": 3.27, "band_gap_eV": 0.0, "states_at_fermi_level_per_eV_per_atom": 0.41, "unenhanced_sommerfeld_coefficient_mJ_per_K2_per_mol_of_atoms": 0.96, "density_g_per_cm3": 5.81, "volume_Å3_per_atom": 17.81, "magnetic_order": "none", "formation_energy_with_spin_orbit_eV_per_atom": -0.41, "band_gap_with_spin_orbit_eV": 0.0, "states_at_fermi_level_with_spin_orbit_per_eV_per_atom": 0.4, "dimensions_of_bonding": 3, "is_polar": false, "nearest_neighbours_Å": {"Mg–Pt": 2.73, "Mg–Ru": 2.78, "Mg–Mg": 2.8}, "neighbours": {"Mg1": "7 Mg (1 at 2.80, 2 at 2.85 and 4 at 2.89 Å), 2 Pt at 2.80 Å and 2 Ru at 3.16 Å", "Mg2": "2 Ru at 2.78 Å, 8 Mg (2 at 2.85, 2 at 2.96 and 4 at 3.02 Å) and 2 Pt at 2.93 Å", "Mg3": "3 Pt (1 at 2.73 and 2 at 2.77 Å), 1 Ru at 2.80 Å and 8 Mg at 2.89 to 3.23 Å", "Ru": "12 Mg (4 at 2.78, 4 at 2.80 and 4 at 3.16 Å) [cuboctahedron]", "Pt": "10 Mg at 2.73 to 2.93 Å"}, "shortest_distances_of_other_pairs_Å": {"Ru–Pt": 3.65}, "lowest_mixture_of_other_formulas": [{"formula": "Mg3Pt", "space_group": "P6_3cm", "share_of_atoms": 0.727, "formation_energy_eV_per_atom": -0.62, "structure_is_from": "the Materials Project"}, {"formula": "Mg3Ru2", "space_group": "P4_132", "share_of_atoms": 0.227, "formation_energy_eV_per_atom": -0.138, "structure_is_from": "the Materials Project"}, {"formula": "Mg", "share_of_atoms": 0.045}], "energy_above_that_mixture_meV_per_atom": 58}, "structure": {"cell": {"a": 4.382, "b": 7.354, "c": 12.159}, "sites": [["Mg", "4g", 0, 0.3097, 0], ["Mg", "4i", 0, 0, 0.1408], ["Mg", "8l", 0, 0.2174, 0.3456], ["Ru", "2b", 0, 0.5, 0.5], ["Pt", "4j", 0.5, 0, 0.3004]], "relaxed_in": "r²SCAN", "before_relaxation": {"source": "a calculated one from the Alexandria database", "space_group": "Immm", "cell": {"a": 4.413, "b": 7.433, "c": 12.198}, "sites": [["Mg", "4g", 0, 0.3101, 0], ["Mg", "4i", 0, 0, 0.1413], ["Mg", "8l", 0, 0.2171, 0.3459], ["Ru", "2b", 0, 0.5, 0.5], ["Pt", "4j", 0.5, 0, 0.3006]]}}, "notes_on_the_results": {"notes": ["No lower state came from starting with parallel or opposed spins."]}, "run_times": {"relaxation_and_ground_state": ["The learned potential PET-MAD, first guess at the structure, which DFT may not use (11 atoms): 13 s on 4 vCPUs (AMD EPYC).", "Our DFT code, r²SCAN single point, 7 runs (11 atoms): from 11 s (192 k-points, light settings) to 23 s (480 k-points) on 4 vCPUs (AMD EPYC), summing to 1.9 min.", "Our DFT code, r²SCAN single point, 4 runs (22 atoms, spin-polarised, light settings): from 19 s (96 k-points) to 25 s (128 k-points) on 16 vCPUs (AMD EPYC), summing to 91 s.", "Our DFT code, r²SCAN relaxation (11 atoms, 288 k-points, 5 steps): 12 s on 16 vCPUs (AMD EPYC).", "Our DFT code, r²SCAN single point with band energies (11 atoms, 240 k-points, bands at 193 k-points): 12 s on 16 vCPUs (AMD EPYC).", "Our DFT code, r²SCAN single point with density of states (11 atoms, 135 k-points, 1,080-point k-mesh for the density of states): 10 s on 16 vCPUs (AMD EPYC).", "Our DFT code, r²SCAN+SOC single point with density of states (11 atoms, 135 k-points, 1,080-point k-mesh for the density of states): 33 s on 16 vCPUs (AMD EPYC).", "Together these used 51 vCPU-minutes."]}}